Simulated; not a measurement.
{"formula": "C10H14Cl2N8O3", "space_group": "P-1", "property": "orbital make-up of the electronic states", "method": {"name": "r²SCAN+rVV10, with Löwdin's projections of the states", "program": "our DFT code", "known_error": "In our tests on 61 crystals, our DFT code and VASP agreed within 0.05 eV on a centre and 1 point on a share nine times in ten, but another choice of orbitals often changes a share by 10 to 60% of itself, and typically moves a centre by 0.1 eV, or by 0.3 for an early metal's d and 0.7 for a metal's p."}, "notes": ["Our DFT code projects the states on free atoms' orbitals, made orthogonal by Löwdin's method, and our own script averages over energy, so counts and shares are approximate.", "A shell's centre is the mean energy of the middle 80% of its filled states, over all its element's atoms, and its marks are the means around their 10% and 90% points. Its count includes its share of the bonds, so a formally empty shell has one too.", "Energies are from the valence-band top, and states are counted down to −12 eV. A shell may have gaps between its marks, so its centre is a mean and needn't be a level. Weight in a distant band can pull a mark far out, and the centre too.", "The shares of the highest filled and the lowest empty state are means over any states that are degenerate with them. Those within 0.3 eV can differ, since a flatter band nearby can outweigh that state.", "The rest of the states lies in shells that aren't named, such as most elements' outer s, or in no orbital, as between the atoms.", "The remaining notes are on the crystal's structure and ground state.", "In a crystal of molecules, the gap in r²SCAN+rVV10 was typically 35 to 45% narrower than by G₀W₀ in our tests."], "caution": "Some of these results are doubtful; see the notes after them.", "values": {"filled_shells": {"C 2p": {"electrons_per_atom": 2.3, "centre_eV": -5.62, "lower_mark_eV": -9.5, "upper_mark_eV": -2.7}, "H 1s": {"electrons_per_atom": 0.6, "centre_eV": -5.98, "lower_mark_eV": -9.5, "upper_mark_eV": -2.9}, "O 2p": {"electrons_per_atom": 4.7, "centre_eV": -2.89, "lower_mark_eV": -6.5, "upper_mark_eV": -0.5}, "N 2p": {"electrons_per_atom": 3.8, "centre_eV": -4.68, "lower_mark_eV": -10.3, "upper_mark_eV": -0.5}, "Cl 3p": {"electrons_per_atom": 5.0, "centre_eV": -3.09, "lower_mark_eV": -6.5, "upper_mark_eV": -1.7}}, "shares_within_0.3_eV_of_the_valence_band_top_percent": {"N 2p": 50, "C 2p": 23, "O 2p": 19, "H 1s": 4, "Cl 3p": 3, "the rest": 1}, "shares_within_0.3_eV_of_the_conduction_band_bottom_percent": {"C 2p": 59, "N 2p": 18, "O 2p": 10, "Cl 3p": 4, "the rest": 7}, "shares_of_the_highest_filled_state_percent": {"N 2p": 57, "O 2p": 22, "C 2p": 12, "H 1s": 8, "Cl 3p": 1, "the rest": 1}, "shares_of_the_lowest_empty_state_percent": {"C 2p": 58, "N 2p": 19, "O 2p": 11, "Cl 3p": 4, "the rest": 9}}, "structure": {"cell": {"a": 8.275, "b": 9.205, "c": 10.725, "alpha": 72.08, "beta": 77.09, "gamma": 75.26}, "sites": [["C", "2i", 0.0137, 0.2047, 0.4522], ["C", "2i", 0.1317, 0.7963, 0.9591], ["C", "2i", 0.1335, 0.4382, 0.3593], ["C", "2i", 0.1664, 0.9346, 0.8794], ["C", "2i", 0.1766, 0.2784, 0.5811], ["C", "2i", 0.2338, 0.8201, 0.1413], ["C", "2i", 0.2408, 0.0246, 0.9307], ["C", "2i", 0.4278, 0.2796, 0.1099], ["C", "2i", 0.4326, 0.0834, 0.3014], ["C", "2i", 0.4793, 0.6992, 0.717], ["H", "2i", 0.0379, 0.7523, 0.6401], ["H", "2i", 0.0882, 0.8095, 0.4633], ["H", "2i", 0.0997, 0.0922, 0.4548], ["H", "2i", 0.077, 0.268, 0.6673], ["H", "2i", 0.1331, 0.6328, 0.1465], ["H", "2i", 0.1396, 0.9775, 0.7791], ["H", "2i", 0.2057, 0.5116, 0.3792], ["H", "2i", 0.2404, 0.3695, 0.5782], ["H", "2i", 0.2685, 0.1684, 0.5918], ["H", "2i", 0.3196, 0.0228, 0.1031], ["H", "2i", 0.3527, 0.2752, 0.9431], ["H", "2i", 0.3626, 0.8773, 0.3319], ["H", "2i", 0.4312, 0.4422, 0.933], ["H", "2i", 0.4368, 0.9017, 0.4663], ["O", "2i", 0.0838, 0.4714, 0.251], ["O", "2i", 0.2587, 0.7698, 0.2572], ["O", "2i", 0.2764, 0.1525, 0.8688], ["N", "2i", 0.1054, 0.3155, 0.4605], ["N", "2i", 0.164, 0.7392, 0.0855], ["N", "2i", 0.2712, 0.9581, 0.0607], ["N", "2i", 0.3939, 0.1388, 0.1785], ["N", "2i", 0.4038, 0.9443, 0.3735], ["N", "2i", 0.3992, 0.3377, 0.9861], ["N", "2i", 0.5004, 0.8372, 0.6406], ["N", "2i", 0.4922, 0.3678, 0.1612], ["Cl", "2i", 0.0425, 0.6829, 0.9057], ["Cl", "2i", 0.4048, 0.5882, 0.6444]], "relaxed_in": "r²SCAN+rVV10", "starting_structure": "a measured one from the Crystallography Open Database"}, "ground_state": {"method": "r²SCAN+rVV10", "program": "our DFT code", "energy_above_hull_meV_per_atom": 181, "magnetic_order": "none"}, "notes_on_the_results": {"notes": ["What a shell has below the lowest energy that is counted, as in the 2s bands of N, O and F, is left out, so its count can be short. That limit may run through a band here, so the marks and centres of N 2p may depend on it.", "The remaining notes are on the crystal's structure and ground state.", "Its volume ends 6% smaller than in the measured structure from which it began. The calculation leaves out thermal and zero-point expansion."]}, "run_times": {"this_property": ["Our DFT code, r²SCAN+rVV10 single point with density of states (74 atoms, 36 k-points, 294-point k-mesh for the density of states): 6.3 min on 16 vCPUs (Intel Xeon)."]}}